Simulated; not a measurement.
{"material": "TiRu on AlGaN₂(0001)", "family": "contacts to nitride semiconductors", "design": {"semiconductor": "AlGaN2", "face": "(0001)", "contact": "TiRu"}, "name": "TiRu on AlGaN₂(0001)", "semiconductor": "AlGaN2", "semiconductor_face": "(0001)", "contact": "TiRu", "contact_structure": "relaxed from COD 1537946", "contact_space_group": "Pm-3m", "spin": "none, so any magnetic order is left out", "terminating_element": null, "segregated_element": null, "method": "Periodic cells of alternating semiconductor and contact, each with two interfaces and its own orientation of the contact, which takes the strain. The learned potential PET-MAD chose each cell's endings and arrangement. Our DFT code then relaxed all but the semiconductor's middle in r²SCAN (PAW, 480 eV). A barrier joins r²SCAN's Fermi level to the bulk's HSE06 band edges through the electrostatic potential in that middle, with spin–orbit coupling in the valence edge. It is the named face's, and the interface energy is the mean of that face's and the opposite one's. The interface energy is against the bulk semiconductor and the strained contact, whose strain energy is the learned potential's, at the chemical potentials given, which are in the middle of any range that is left free, and against the pure element for any added atoms. That with no reservoir has each cell at the potentials that favour it least, of those that the two crystals allow with the difference between the two mixed elements held as given. A relaxation has settled once its forces are under 0.12 eV/Å and the next step promises under 0.03 eV, or once they are under 0.35 eV/Å and two steps have gained under 0.03 eV.", "check_against_measurements": {"summary": "This method failed its comparison with measurements on such contacts. Against published electron barriers of 13 contacts on GaN and AlN, it was 1.16 eV off (root mean square), though studies of n-type and p-type layers differ by more than that among themselves. Within one study, the difference between two contacts was 1.00 eV off, which is worse than the 0.42 eV of predicting none. AlGaN₂, BN, most compounds and interface energies are unchecked. That comparison came before the search was made to favour stoichiometric faces, and a rerun of most of its cases was still worse than predicting none. The calculated gaps of GaN and AlN are 3.15 and 5.61 eV, against a measured 3.43 (Liu et al., MRS Proceedings) and 6.02 (Physical Review B 82, 075208, 2010). So these values are this method's, and aren't known to be a real contact's.", "properties": {}}, "notes": ["with one cell, the barrier is that of the arrangement found, and another search could give a different one", "across this face the ordered alloy is a stack of pure planes, and each face is tried with only three of its four endings, so which parent compound's layer the contact meets, and a surplus of up to a plane, needn't be a preference", "on this polar face the barrier is rough, as the potential's slope in the semiconductor's middle is followed in a straight line to the face", "every interface is clean and at 0 K; the search lets the outer 3 to 4 Å of each crystal mix, which for a reactive metal can take up most or all of the contact, as that may be only 11 Å thick", "the search is short and can miss the lowest arrangement, and the barriers have no image lowering or band bending", "the k-mesh is shifted to leave out the zone's centre, so states at a band's very edge aren't sampled; a negative barrier means that the Fermi level lies in the band, and its size is rough", "VASP supplied the band edges' small steps from the k-mesh to the true extrema, and the spin–orbit shift", "the two mixed elements' chemical potentials differ as the energies of formation of AlN and GaN do, or as nearly as the contact allows", "in choosing the cells, any more or less N than a stoichiometric face has was priced at whichever end of the semiconductor's range of chemical potentials favours it least", "AlGaN₂ is an ordered crystal, which stands for the alloy with equal parts", "the search could add or remove outer atoms, so the element that meets the contact needn't be the one that usually ends this face"], "caution": "Some of these results are doubtful; see the notes after them.", "electron_barrier_eV": 0.96, "hole_barrier_eV": 3.23, "hse06_band_gap_eV": 4.18, "interface_energy_J_per_m2": 1.05, "interface_energy_with_no_reservoir_J_per_m2": 2.33, "values_are": "means over the cells", "cells_without_a_result": 0, "barrier_standard_error_eV": 0.27, "barrier_standard_error_is": "from the 0.27 eV by which such a contact's cells usually scatter", "chemical_potentials_against_the_elements_eV": {"Al": -2.6, "Ga": -0.65, "N": -0.65, "Ti": -0.85, "Ru": -0.85}, "cells": [{"contact_face": "(111)", "contact_strains_percent": [-4.0, -4.0], "area_angstrom2": 60.0, "formula": "Al28Ga29N64Ru24Ti30", "electron_barrier_eV": 0.96, "hole_barrier_eV": 3.23, "interface_energy_J_per_m2": 1.05, "rough_electron_barrier_at_the_opposite_face_eV": 2.08, "k_mesh": [4, 4, 1], "largest_force_eV_per_angstrom": 0.124, "relaxation_settled": true, "thickest_mixed_layer_angstrom": 1.1, "contact_atoms": 54, "contact_atoms_over_3.6_angstrom_from_the_semiconductors": 27, "structure_from_the_learned_potential": {"lattice_angstrom": [[-1.573, 8.172, 0.0], [-6.291, -5.448, 0.0], [-0.475, -3.936, 35.157]], "species": ["Ru", "Ru", "Ru", "Ru", "Ti", "Ti", "Ti", "Ti", "Ru", "Ru", "Ru", "Ru", "N", "Ti", "Ti", "Ti", "Ti", "Ga", "N", "N", "N", "N", "N", "N", "N", "Ga", "Ga", "Ga", "Ga", "Ga", "Ga", "Ga", "N", "N", "N", "N", "N", "N", "N", "Al", "Al", "Al", "Al", "Al", "Al", "Al", "N", "N", "N", "N", "N", "N", "N", "Ga", "Ga", "Ga", "Ga", "Ga", "Ga", "Ga", "N", "N", "N", "N", "N", "N", "N", "Al", "Al", "Al", "Al", "Al", "Al", "Al", "N", "N", "N", "N", "N", "N", "N", "Ga", "Ga", "Ga", "Ga", "Ga", "Ga", "Ga", "N", "N", "N", "N", "N", "N", "N", "Al", "Al", "Al", "Al", "Al", "Al", "Al", "N", "N", "N", "N", "N", "N", "N", "Ga", "Ga", "Ga", "Ga", "Ga", "Ga", "Ga", "Al", "N", "N", "N", "N", "N", "Al", "Al", "N", "Al", "Al", "Al", "N", "Al", "N", "N", "N", "Ti", "N", "N", "Ti", "N", "Ti", "Ti", "Ti", "Ti", "Ti", "N", "Ru", "Ru", "Ru", "Ru", "Ti", "Ti", "Ti", "Ru", "Ru", "Ru", "Ru", "Ti", "Ti", "Ti", "Ti", "Ru", "Ru", "Ru", "Ru", "Ti", "Ti", "Ti", "Ti", "Ru", "Ru", "Ru", "Ru", "Ti", "Ti", "Ti", "Ti"], "cartesian_positions_angstrom": [[-3.444, 6.209, -15.456], [-5.734, -0.516, -15.403], [-2.619, 2.183, -15.409], [-6.524, 3.547, -15.333], [-3.442, -0.122, -14.58], [-7.303, 1.337, -14.42], [-4.226, 3.978, -14.37], [-6.436, -2.814, -14.354], [-1.136, 0.223, -13.737], [-1.801, 4.491, -13.724], [-4.962, 1.71, -13.324], [-4.063, -2.3, -13.323], [-0.476, 1.766, -12.615], [-3.19, 6.04, -12.51], [-5.981, -0.372, -12.454], [-2.18, 2.54, -12.321], [-6.785, 3.523, -12.113], [-3.249, 0.014, -12.16], [-4.739, -2.796, -10.754], [-4.746, 2.71, -10.723], [-3.136, 5.553, -10.554], [-6.261, -0.068, -10.51], [-7.754, 2.753, -10.493], [-1.695, 2.746, -10.411], [-3.141, 0.002, -10.271], [-4.711, 4.543, -9.991], [-1.61, 4.581, -9.865], [-6.348, -3.575, -9.85], [-6.224, 1.765, -9.854], [-1.485, -0.839, -9.796], [-4.71, -1.031, -9.826], [-3.272, 1.847, -9.749], [-4.72, 4.536, -7.984], [-1.578, 4.554, -7.916], [-6.294, -3.62, -7.911], [-4.722, -0.946, -7.892], [-1.549, -0.897, -7.87], [-6.27, 1.803, -7.907], [-3.171, 1.829, -7.84], [-3.153, 5.447, -7.33], [-1.578, 2.739, -7.311], [-3.148, -0.008, -7.308], [-7.843, 2.728, -7.308], [-4.709, -2.746, -7.312], [-6.29, -0.011, -7.313], [-4.731, 2.744, -7.294], [-4.714, -2.731, -5.434], [-6.292, -0.001, -5.433], [-3.149, -0.003, -5.429], [-4.725, 2.735, -5.421], [0.005, 0.003, -5.431], [-1.571, 2.727, -5.432], [-3.153, 5.445, -5.444], [-6.291, -3.631, -4.752], [-1.577, 4.543, -4.755], [-4.72, -0.911, -4.754], [-6.291, 1.815, -4.75], [-1.572, -0.909, -4.759], [-3.147, 1.818, -4.757], [-4.718, 4.544, -4.744], [-6.291, -3.632, -2.798], [-1.573, 4.54, -2.798], [-4.718, -0.908, -2.798], [-6.291, 1.816, -2.798], [-1.573, -0.908, -2.798], [-3.145, 1.816, -2.798], [-4.718, 4.54, -2.798], [-4.718, -2.724, -2.226], [-6.291, 0.0, -2.226], [-3.145, 0.0, -2.226], [-4.718, 2.724, -2.226], [0.0, 0.0, -2.226], [-1.573, 2.724, -2.226], [-3.145, 5.448, -2.226], [-4.718, -2.724, -0.334], [-6.291, 0.0, -0.334], [-3.145, 0.0, -0.334], [-4.718, 2.724, -0.334], [0.0, 0.0, -0.334], [-1.573, 2.724, -0.334], [-3.145, 5.448, -0.334], [-6.291, -3.632, 0.334], [-1.573, 4.54, 0.334], [-4.718, -0.908, 0.334], [-6.291, 1.816, 0.334], [-1.573, -0.908, 0.334], [-3.145, 1.816, 0.334], [-4.718, 4.54, 0.334], [-6.291, -3.632, 2.3], [-1.573, 4.54, 2.3], [-4.718, -0.908, 2.3], [-6.291, 1.816, 2.3], [-1.573, -0.908, 2.3], [-3.145, 1.816, 2.3], [-4.718, 4.54, 2.3], [-4.718, -2.724, 2.872], [-6.291, 0.0, 2.872], [-3.145, 0.0, 2.872], [-4.718, 2.724, 2.872], [0.0, 0.0, 2.872], [-1.573, 2.724, 2.872], [-3.145, 5.448, 2.872], [-4.72, -2.728, 4.781], [-6.299, -0.006, 4.787], [-3.143, 0.002, 4.778], [-4.708, 2.724, 4.783], [-0.008, 0.009, 4.782], [-1.572, 2.728, 4.775], [-3.143, 5.447, 4.778], [-6.3, -3.622, 5.427], [-1.585, 4.531, 5.432], [-4.712, -0.908, 5.398], [-6.293, 1.823, 5.393], [-1.576, -0.913, 5.418], [-3.13, 1.816, 5.422], [-4.715, 4.545, 5.415], [-3.14, 0.006, 7.984], [-1.583, -0.918, 7.404], [-3.117, 1.819, 7.422], [-4.714, 4.548, 7.402], [-6.307, -3.622, 7.426], [-6.294, 1.827, 7.37], [-6.296, 0.007, 7.876], [-4.709, 2.723, 7.905], [-4.715, -0.917, 7.392], [-0.013, -0.002, 7.923], [-4.72, -2.737, 7.937], [-3.153, 5.45, 7.996], [-1.59, 4.522, 7.437], [-1.564, 2.723, 8.056], [-4.685, 2.735, 9.775], [-0.036, -0.005, 9.801], [-4.723, -2.732, 9.856], [-4.588, -0.817, 10.359], [-3.133, 5.422, 9.928], [-1.53, 2.709, 10.078], [-1.469, 4.693, 10.706], [-6.257, 0.0, 9.743], [-6.261, 1.805, 10.591], [-4.783, 4.462, 10.653], [-6.167, -3.769, 10.745], [-1.453, -0.976, 10.806], [-3.219, 1.785, 10.708], [-3.151, -0.053, 11.498], [-1.511, 2.826, 12.358], [-4.99, 0.357, 12.597], [-5.646, 3.37, 12.657], [-1.404, 6.988, 12.663], [-2.272, 0.466, 13.215], [-3.098, 4.64, 13.296], [-5.409, -2.222, 13.232], [-3.783, 2.348, 14.239], [-6.257, -4.444, 14.213], [-3.1, -1.779, 14.256], [-7.04, -0.453, 14.256], [-1.509, 2.776, 15.111], [-4.692, 0.107, 15.091], [-2.268, 6.884, 15.13], [-5.467, 4.099, 15.117], [-3.094, 4.602, 16.07], [-6.238, 1.876, 16.08], [-2.298, 0.494, 16.078], [-5.44, -2.218, 16.057], [-6.231, -4.472, 16.992], [-3.099, -1.761, 16.966], [-7.017, -0.403, 16.977], [-3.875, 2.321, 16.977], [-1.515, 2.788, 17.926], [-4.672, 0.044, 17.894], [-2.293, 6.866, 17.924], [-5.452, 4.144, 17.889], [-6.229, 1.846, 18.848], [-3.09, 4.609, 18.846], [-5.437, -2.176, 18.87], [-2.309, 0.496, 18.831]]}, "structure_relaxed_in_r2scan": {"lattice_angstrom": [[-1.573, 8.172, 0.0], [-6.291, -5.448, 0.0], [-0.701, -4.136, 35.21]], "species": ["Ru", "Ru", "Ru", "Ru", "Ti", "Ti", "Ti", "Ti", "Ru", "Ru", "Ru", "Ru", "N", "Ti", "Ti", "Ti", "Ti", "Ga", "N", "N", "N", "N", "N", "N", "N", "Ga", "Ga", "Ga", "Ga", "Ga", "Ga", "Ga", "N", "N", "N", "N", "N", "N", "N", "Al", "Al", "Al", "Al", "Al", "Al", "Al", "N", "N", "N", "N", "N", "N", "N", "Ga", "Ga", "Ga", "Ga", "Ga", "Ga", "Ga", "N", "N", "N", "N", "N", "N", "N", "Al", "Al", "Al", "Al", "Al", "Al", "Al", "N", "N", "N", "N", "N", "N", "N", "Ga", "Ga", "Ga", "Ga", "Ga", "Ga", "Ga", "N", "N", "N", "N", "N", "N", "N", "Al", "Al", "Al", "Al", "Al", "Al", "Al", "N", "N", "N", "N", "N", "N", "N", "Ga", "Ga", "Ga", "Ga", "Ga", "Ga", "Ga", "Al", "N", "N", "N", "N", "N", "Al", "Al", "N", "Al", "Al", "Al", "N", "Al", "N", "N", "N", "Ti", "N", "N", "Ti", "N", "Ti", "Ti", "Ti", "Ti", "Ti", "N", "Ru", "Ru", "Ru", "Ru", "Ti", "Ti", "Ti", "Ru", "Ru", "Ru", "Ru", "Ti", "Ti", "Ti", "Ti", "Ru", "Ru", "Ru", "Ru", "Ti", "Ti", "Ti", "Ti", "Ru", "Ru", "Ru", "Ru", "Ti", "Ti", "Ti", "Ti"], "cartesian_positions_angstrom": [[-3.136, 6.384, -15.546], [-5.489, -0.331, -15.51], [-2.354, 2.344, -15.493], [-6.272, 3.703, -15.454], [-3.161, 0.122, -14.626], [-7.039, 1.489, -14.469], [-3.964, 4.098, -14.47], [-6.211, -2.643, -14.404], [-0.868, 0.323, -13.708], [-1.569, 4.642, -13.815], [-4.729, 1.877, -13.358], [-3.847, -2.152, -13.718], [-0.247, 1.938, -12.687], [-3.063, 6.075, -12.535], [-5.797, -0.284, -12.53], [-1.995, 2.588, -12.393], [-6.305, 4.283, -12.173], [-3.118, 0.029, -12.184], [-4.742, -2.818, -10.463], [-4.753, 2.763, -10.721], [-3.137, 5.532, -10.567], [-6.222, -0.05, -10.581], [-7.839, 2.735, -10.469], [-1.665, 2.734, -10.446], [-3.154, -0.002, -10.286], [-4.655, 4.54, -9.88], [-1.57, 4.586, -9.933], [-6.368, -3.667, -9.815], [-6.281, 1.817, -9.963], [-1.504, -0.86, -9.788], [-4.716, -1.001, -9.808], [-3.269, 1.859, -9.814], [-4.71, 4.529, -7.908], [-1.575, 4.553, -7.93], [-6.314, -3.63, -7.852], [-4.731, -0.934, -7.864], [-1.573, -0.915, -7.839], [-6.274, 1.804, -7.923], [-3.173, 1.829, -7.865], [-3.14, 5.442, -7.316], [-1.587, 2.741, -7.323], [-3.154, -0.003, -7.317], [-7.849, 2.714, -7.329], [-4.725, -2.744, -7.315], [-6.297, 0.002, -7.331], [-4.738, 2.72, -7.306], [-4.717, -2.732, -5.418], [-6.297, -0.003, -5.427], [-3.152, 0.0, -5.418], [-4.728, 2.725, -5.413], [0.003, -0.005, -5.423], [-1.581, 2.728, -5.422], [-3.149, 5.44, -5.419], [-6.296, -3.636, -4.77], [-1.575, 4.539, -4.761], [-4.724, -0.912, -4.768], [-6.296, 1.811, -4.761], [-1.574, -0.91, -4.771], [-3.151, 1.817, -4.765], [-4.72, 4.538, -4.757], [-6.291, -3.632, -2.798], [-1.573, 4.54, -2.798], [-4.718, -0.908, -2.798], [-6.291, 1.816, -2.798], [-1.573, -0.908, -2.798], [-3.145, 1.816, -2.798], [-4.718, 4.54, -2.798], [-4.718, -2.724, -2.226], [-6.291, 0.0, -2.226], [-3.145, 0.0, -2.226], [-4.718, 2.724, -2.226], [0.0, 0.0, -2.226], [-1.573, 2.724, -2.226], [-3.145, 5.448, -2.226], [-4.718, -2.724, -0.334], [-6.291, 0.0, -0.334], [-3.145, 0.0, -0.334], [-4.718, 2.724, -0.334], [0.0, 0.0, -0.334], [-1.573, 2.724, -0.334], [-3.145, 5.448, -0.334], [-6.291, -3.632, 0.334], [-1.573, 4.54, 0.334], [-4.718, -0.908, 0.334], [-6.291, 1.816, 0.334], [-1.573, -0.908, 0.334], [-3.145, 1.816, 0.334], [-4.718, 4.54, 0.334], [-6.291, -3.632, 2.3], [-1.573, 4.54, 2.3], [-4.718, -0.908, 2.3], [-6.291, 1.816, 2.3], [-1.573, -0.908, 2.3], [-3.145, 1.816, 2.3], [-4.718, 4.54, 2.3], [-4.718, -2.724, 2.872], [-6.291, 0.0, 2.872], [-3.145, 0.0, 2.872], [-4.718, 2.724, 2.872], [0.0, 0.0, 2.872], [-1.573, 2.724, 2.872], [-3.145, 5.448, 2.872], [-4.72, -2.732, 4.768], [-6.302, -0.003, 4.777], [-3.142, 0.002, 4.766], [-4.709, 2.726, 4.773], [-0.009, 0.009, 4.773], [-1.57, 2.727, 4.766], [-3.143, 5.451, 4.769], [-6.299, -3.623, 5.44], [-1.588, 4.529, 5.444], [-4.713, -0.912, 5.402], [-6.295, 1.826, 5.403], [-1.579, -0.911, 5.436], [-3.13, 1.815, 5.43], [-4.712, 4.548, 5.424], [-3.163, 0.012, 7.998], [-1.582, -0.91, 7.408], [-3.117, 1.822, 7.397], [-4.709, 4.554, 7.389], [-6.3, -3.621, 7.417], [-6.293, 1.831, 7.364], [-6.294, 0.003, 7.871], [-4.699, 2.728, 7.906], [-4.722, -0.921, 7.361], [-0.011, 0.002, 7.949], [-4.713, -2.73, 7.947], [-3.151, 5.459, 8.019], [-1.595, 4.525, 7.426], [-1.569, 2.718, 8.072], [-4.667, 2.757, 9.763], [-0.011, -0.004, 9.826], [-4.682, -2.728, 9.859], [-4.587, -0.813, 10.382], [-3.111, 5.447, 9.95], [-1.517, 2.7, 10.033], [-1.447, 4.672, 10.705], [-6.234, -0.009, 9.721], [-6.205, 1.791, 10.592], [-4.739, 4.436, 10.654], [-6.147, -3.736, 10.74], [-1.399, -0.964, 10.854], [-3.211, 1.84, 10.858], [-3.101, -0.038, 11.508], [-1.441, 2.832, 12.357], [-4.945, 0.278, 12.566], [-5.596, 3.357, 12.662], [-1.36, 6.98, 12.658], [-2.246, 0.419, 13.254], [-3.046, 4.558, 13.319], [-5.364, -2.242, 13.262], [-3.759, 2.311, 14.194], [-6.209, -4.491, 14.197], [-3.059, -1.824, 14.267], [-6.976, -0.443, 14.241], [-1.461, 2.745, 15.101], [-4.635, 0.073, 15.14], [-2.242, 6.845, 15.11], [-5.421, 4.081, 15.131], [-3.054, 4.565, 16.048], [-6.188, 1.85, 16.067], [-2.26, 0.471, 16.058], [-5.396, -2.24, 16.044], [-6.195, -4.513, 16.97], [-3.043, -1.802, 16.972], [-6.983, -0.422, 16.964], [-3.826, 2.296, 16.986], [-1.475, 2.764, 17.883], [-4.623, 0.007, 17.884], [-2.258, 6.831, 17.892], [-5.405, 4.119, 17.877], [-6.192, 1.832, 18.84], [-3.034, 4.569, 18.872], [-5.426, -2.228, 18.832], [-2.254, 0.478, 18.815]]}}], "notes_on_the_results": {"notes": ["in cell 1 the two interfaces together hold much more N than the semiconductor's formula gives, as the search could add and remove atoms; a real contact with less N to draw on could have another barrier", "the search could add or remove atoms at the chemical potentials given, as if from a reservoir, and the interface energy includes what that gained; had the two crystals been their only source, with pure elements left over or the alloy's proportions shifted, the same cells would give 2.33 J/m², or less if those elements reacted in turn"]}, "run_times": ["structure search with the learned potential PET-MAD, 2 runs (169 to 175 atoms): 662 to 1,241 s each on 16 vCPUs (AMD EPYC, Intel Xeon).", "r²SCAN relaxation in our DFT code (175 atoms): 606 s on 16 vCPUs (Intel Xeon).", "r²SCAN single point in our DFT code (175 atoms): 1,484 s on 16 vCPUs (Intel Xeon)."]}